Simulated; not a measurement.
{"formula": "Y3Mg3IrCuAu", "space_group": "P-6", "property": "Bader charges", "method": {"name": "r²SCAN, with Bader's analysis of the density", "program": "our DFT code", "known_error": "In our tests on over 100 crystals, our DFT code's and VASP's mean charges of an element differed by 0.01 e in the median, and by about 0.3 e at most, in perchlorates, where our DFT code's match a calculation with all the electrons."}, "notes": ["A Bader charge is not an oxidation state: in a salt it's usually smaller, and in an alloy it also counts how the atoms share the space.", "Our own script averages the atoms' charges, and gives any maximum of the density on a bond between two like atoms of a non-metal or metalloid to those atoms.", "Electrons between the atoms, as in an electride, count as an atom's unless the density has a maximum there.", "The values leave out spin–orbit coupling."], "values": {"mean_charges_e": {"Y": 1.59, "Mg": 1.33, "Ir": -3.31, "Cu": -2.99, "Au": -2.46}, "mean_basin_volumes_Å3": {"Y": 16.9, "Mg": 8.2, "Ir": 39.9, "Cu": 39.3, "Au": 38.9}}, "structure": {"cell": {"a": 7.521, "c": 3.95}, "sites": [["Y", "3j", 0.3133, 0.0708, 0], ["Mg", "3k", 0.0899, 0.6665, 0.5], ["Ir", "1b", 0, 0, 0.5], ["Cu", "1c", "1/3", "2/3", 0], ["Au", "1f", "2/3", "1/3", 0.5]], "relaxed_in": "r²SCAN", "starting_structure": "a calculated one from the Open Quantum Materials Database"}, "ground_state": {"method": "r²SCAN", "program": "our DFT code", "energy_above_hull_meV_per_atom": 0, "magnetic_order": "none"}, "run_times": {"this_property": ["Our DFT code, r²SCAN single point with Bader charges (9 atoms, 588 k-points): 43 s on 4 vCPUs (AMD EPYC)."]}}